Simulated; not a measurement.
{"formula": "Au2Se3", "space_group": "C2/c", "property": "effective masses", "method": {"name": "r²SCAN+rVV10 without spin–orbit coupling or phonons, as the bare bands' conductivity masses, averaged over each edge's carriers at 300 K", "program": "The DFT code and BoltzTraP2 26.3.1"}, "notes": ["A carrier's mass is the harmonic mean over directions.", "The distance to the next band is the least at one k-point, among the states within 0.1 eV of the edge.", "Spin–orbit coupling on its heavy atoms can change the masses markedly.", "Coordinates of k are in the reciprocal axes of the conventional cell."], "caution": "Some of these results are doubtful; see the notes after them.", "structure": {"cell": {"a": 14.227, "b": 5.846, "c": 7.311, "beta": 126.14}, "sites": [["Au", "8f", 0.1619, -0.0084, 0.3119], ["Se", "4e", 0, 0.2272, 0.25], ["Se", "8f", 0.1514, 0.2904, 0.052]], "relaxed_in": "r²SCAN+rVV10", "starting_structure": "a calculated one from the Alexandria database"}, "values": {"electron_mass_mₑ": 0.64, "electron_masses_by_direction_mₑ": {"at 8° from [10−1]": 0.53, "along b": 0.58, "at 25° from the normal to the ab plane": 0.95}, "electron_density_of_states_mass_mₑ": 1.3, "effective_density_of_conduction_states_at_300_K_per_cm3": 3.8e+19, "conduction_bottom_at": "near k = (0.42, 0, 0.17)", "distance_to_the_next_conduction_band_eV": 0.18, "hole_mass_mₑ": 1.0, "hole_masses_by_direction_mₑ": {"at 10° from c": 0.57, "along b": 1.2, "at 10° from the normal to the bc plane": 3.2}, "hole_density_of_states_mass_mₑ": 2.4, "effective_density_of_valence_states_at_300_K_per_cm3": 9.4e+19, "valence_top_at": "near k = (1, 0.33, 0)", "distance_to_the_next_valence_band_eV": 0.26}, "ground_state": {"method": "r²SCAN+rVV10", "program": "dft", "energy_above_hull_meV_per_atom": 91, "magnetic_order": "none"}, "notes_on_the_results": {"notes": ["HSE06 puts the valence top at zone-boundary point k = (0.5, 0.5, 0), so the holes' masses may differ from these.", "The gap of these bands, 0.13 eV, is well under HSE06's with spin–orbit coupling, 0.49, so their edges may be other states than the real ones, or have other shapes.", "The remaining notes are on the crystal's structure and ground state.", "The crystal's relaxation moved far from the starting structure.", "In r²SCAN+rVV10, a gap as narrow as this crystal's is often half the real one, or less."], "on_the_method": {"known_error": "These bands' gap is far from HSE06's, which our tests don't cover, and a light band's mass can then be off by a factor of two or more."}}, "run_times": {"this_property": ["r²SCAN+rVV10 single point with band energies, 6 runs (10 atoms, 120 k-points): from 9 s (bands at 18 k-points) to 29 s (bands at 320 k-points) on 16 vCPUs (AMD EPYC), summing to 2.0 min.", "r²SCAN+rVV10 single point with band energies (10 atoms, 120 k-points, bands at 2 k-points): 16 s on 4 vCPUs (AMD EPYC).", "BoltzTraP2, band interpolation and Boltzmann transport (10 atoms, 4 bands, 589 irreducible k-points): 28 s on 4 vCPUs (AMD EPYC).", "Together these used 35 vCPU-minutes."]}}